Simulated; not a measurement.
{"formula": "Gd2IrPb", "space_group": "P4/mmm", "property": "orbital make-up of the electronic states", "method": {"name": "r²SCAN, with Löwdin's projections of the states", "program": "our DFT code", "known_error": "In our tests on 61 crystals, our DFT code and VASP agreed within 0.05 eV on a centre and 1 point on a share nine times in ten, but another choice of orbitals often changes a share by 10 to 60% of itself, and typically moves a centre by 0.1 eV, or by 0.3 for an early metal's d and 0.7 for a metal's p."}, "notes": ["Our DFT code projects the states on free atoms' orbitals, made orthogonal by Löwdin's method, and our own script averages over energy, so counts and shares are approximate.", "A shell's centre is the mean energy of the middle 80% of its filled states, over all its element's atoms, and its marks are the means around their 10% and 90% points. Its count includes its share of the bonds, so a formally empty shell has one too.", "r²SCAN puts Gd's filled 4f states about 3 eV too high, and its empty ones too low.", "Energies are from the Fermi level, and states are counted down to −12 eV, or −17 for Gd 5d, Pb 6s and Pb 6p. A shell may have gaps between its marks, so its centre is a mean and needn't be a level. Weight in a distant band can pull a mark far out, and the centre too.", "Densities of states are of both spins, and are converged to about 5%, except beside narrow peaks and in dips. Those at the Fermi level are averaged over about 0.1 eV, so beside a steep edge they take in its tail.", "The rest of the states lies in shells that aren't named, such as most elements' outer s, or in no orbital, as between the atoms. Most metals' empty p shells aren't projected on, so their neighbours' counts and shares take in part of that weight.", "The d shell of Gd is wide enough to take in part of the neighbours' states, so its weight in the filled states and at the Fermi level can be too high.", "These states are calculated without spin–orbit coupling, which would split Gd 4f, Ir 5d and Pb 6p.", "The remaining notes are on the crystal's structure and ground state.", "r²SCAN can give a metal moments that are too large, or that the real one lacks, and can choose the wrong order."], "structure": {"cell": {"a": 3.434, "c": 8.334}, "sites": [["Gd", "2g", 0, 0, 0.2075], ["Ir", "1c", 0.5, 0.5, 0], ["Pb", "1d", 0.5, 0.5, 0.5]], "relaxed_in": "r²SCAN", "starting_structure": "a calculated one from the Alexandria database"}, "values": {"filled_shells": {"Gd 5d": {"electrons_per_atom": 2.1, "centre_eV": -2.61, "lower_mark_eV": -5.4, "upper_mark_eV": -0.5}, "Gd 4f": {"electrons_per_atom": 7.1, "centre_eV": -5.49, "lower_mark_eV": -5.6, "upper_mark_eV": -5.4}, "Ir 5d": {"electrons_per_atom": 8.0, "centre_eV": -2.81, "lower_mark_eV": -3.8, "upper_mark_eV": -1.6}, "Pb 6s": {"electrons_per_atom": 1.6, "centre_eV": -8.71, "lower_mark_eV": -10.1, "upper_mark_eV": -4.9}, "Pb 6p": {"electrons_per_atom": 2.7, "centre_eV": -2.2, "lower_mark_eV": -5.3, "upper_mark_eV": -0.7}}, "states_at_the_fermi_level_per_eV_per_atom": 0.47, "mean_states_per_eV_per_atom_in_ranges_from_the_fermi_level": {"−1.5 to 0 eV": 0.5, "−0.3 to 0 eV": 0.49, "0 to 0.3 eV": 0.58, "0 to 1.5 eV": 1.08}, "shares_at_the_fermi_level_percent": {"Gd 5d": 47, "Ir 5d": 25, "Pb 6p": 13, "Gd 4f": 3, "Pb 6s": 1, "the rest": 11}, "states_at_the_fermi_level_per_eV_per_atom_of_its_element": {"Gd 5d": 0.44, "Gd 4f": 0.024, "Ir 5d": 0.47, "Pb 6s": 0.028, "Pb 6p": 0.24}}, "ground_state": {"method": "r²SCAN", "program": "our DFT code", "energy_above_hull_meV_per_atom": 59, "magnetic_order": "antiferromagnetic"}, "notes_on_the_results": {"notes": ["Within 1.5 eV of the Fermi level the density of states, per eV and atom and averaged over about 0.1 eV, is highest (5.78) at the upper end of that range. Within 1.5 eV of the Fermi level it is lowest (0.31) at −0.65 eV."]}, "run_times": {"this_property": ["Our DFT code, r²SCAN single point with density of states (8 atoms, 300 k-points, 1,444-point k-mesh for the density of states, spin-polarised): 59 s on 16 vCPUs (Intel Xeon)."]}}